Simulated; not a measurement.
{"material": "Si₀.₃₇₅Ge₀.₆₂₅/Ge on Si₀.₂₅Ge₀.₇₅(001)", "family": "junctions of silicon, germanium and tin", "design": {"substrate": "Si0.25Ge0.75", "face": "001", "first": "Si0.375Ge0.625", "second": "Ge"}, "junction": "Si₀.₃₇₅Ge₀.₆₂₅/Ge on Si₀.₂₅Ge₀.₇₅(001)", "substrate": "Si0.25Ge0.75", "face": "001", "method": "VASP. Each layer is strained to the substrate's lattice and relaxed in r²SCAN+rVV10. Its band edges are HSE06's, plus the shift that spin–orbit coupling gives the valence edge in r²SCAN. A superlattice of the two, relaxed in r²SCAN, lines them up. An alloy's conduction edge is the centre of its lowest unfolded valley. Its valence edge comes from the centre of its cell's three top levels, split again by the standard three-band formula, with its parents' calculated splitting under this strain and the cell's own strength of spin–orbit coupling.", "check_against_measurements": {"summary": "Against 19 measured junctions on (001), the barrier for holes missed by 0.10 eV on average, which passed narrowly. Most were measured by only one laboratory each, 17 have pure silicon as one side, and only three differ in tin, by up to 10%. The four barriers for electrons all join silicon to alloys with at most 35% germanium, so those in germanium-rich or tin alloys are unchecked, as are junctions of germanium with its tin alloys, the (110) face and the gaps.", "properties": {"barrier for holes": {"bar": "met", "least_change_taken_as_resolved": "0.2 eV"}, "barrier for electrons": {"bar": "missed, with only four measured junctions against the six needed, though those were 0.05 eV off on average", "least_change_taken_as_resolved": "0.2 eV"}}}, "limits": "The atoms are at rest and the interfaces abrupt. Each layer is taken as coherent and uniform, whether or not it could be grown so. This method's gaps are mostly too small, by up to about 0.3 eV in cubic III–V compounds, 0.5 in cubic II–VI ones and 0.9 in ZnO, so it can close a narrow gap that is really open. Against the centre of the top levels in cells of 256 atoms, in r²SCAN without spin–orbit coupling, an alloy's valence edge was mostly within 0.04 eV, but up to 0.12 too low in alloys of very unlike anions, whose highest, partly localised level lay up to 0.18 above it. The small cell also mixes the valleys, so the conduction edge can lie 0.3 eV above the cell's lowest level, and is then uncertain by about 0.1.", "definition": "A barrier is the step in energy that a carrier meets in passing from the first layer into the second, as the mean of the superlattice's two interfaces. For electrons it is the second layer's conduction edge less the first's, and for holes the first layer's valence edge less the second's.", "barriers_eV": {"HSE06": {"electrons": 0.172, "holes": -0.291}, "HSE06 with spin–orbit coupling": {"electrons": 0.172, "holes": -0.337}}, "alignment_as_calculated": "of type II, with electrons in the first layer and holes in the second, whose edges lie 0.53 eV apart, though its smaller barrier is near enough to zero for the method's error to change the type", "first_layer": {"material": "Si0.375Ge0.625", "cell": "one special quasirandom structure of 32 atoms", "unstrained_a_by_Vegards_law_A": 5.568, "mean_strain_in_plane_percent": 0.5, "strain_along_growth_axis_percent": -0.59, "mean_tensile_stress_in_plane_GPa": 1.0, "mean_bond_lengths_A": {"Ge–Ge": 2.445, "Si–Ge": 2.403, "Si–Si": 2.371}, "band_gap_eV": {"HSE06": 0.919, "HSE06 with spin–orbit coupling": 0.869}, "HSE06_valleys_above_conduction_edge_eV": {"Δ": [0.14, 0.14, 0.0], "X": [0.24, 0.25, 0.11], "L": [0.31, 0.28, 0.31, 0.32], "Γ": [1.07]}, "splitting_of_top_two_valence_bands_from_its_parents_under_this_strain_eV": 0.048, "small_cells_own_highest_level_above_the_valence_edge_eV": 0.0, "structure_before_relaxing": {"cell_A": [[7.914, 0.0, 0.0], [0.0, 7.914, 0.0], [0.0, 0.0, 11.084]], "symbols": ["Si", "Ge", "Ge", "Ge", "Ge", "Ge", "Si", "Ge", "Si", "Ge", "Si", "Ge", "Ge", "Ge", "Ge", "Ge", "Si", "Si", "Si", "Ge", "Ge", "Ge", "Ge", "Si", "Si", "Ge", "Ge", "Si", "Ge", "Si", "Ge", "Si"], "positions_A": [[0.0, 0.0, 0.693], [1.978, 0.0, 2.078], [1.978, 1.978, 3.464], [0.0, 1.978, 4.849], [0.0, 0.0, 6.235], [1.978, 0.0, 7.62], [1.978, 1.978, 9.005], [0.0, 1.978, 10.391], [0.0, 3.957, 0.693], [1.978, 3.957, 2.078], [1.978, 5.935, 3.464], [0.0, 5.935, 4.849], [0.0, 3.957, 6.235], [1.978, 3.957, 7.62], [1.978, 5.935, 9.005], [0.0, 5.935, 10.391], [3.957, 0.0, 0.693], [5.935, 0.0, 2.078], [5.935, 1.978, 3.464], [3.957, 1.978, 4.849], [3.957, 0.0, 6.235], [5.935, 0.0, 7.62], [5.935, 1.978, 9.005], [3.957, 1.978, 10.391], [3.957, 3.957, 0.693], [5.935, 3.957, 2.078], [5.935, 5.935, 3.464], [3.957, 5.935, 4.849], [3.957, 3.957, 6.235], [5.935, 3.957, 7.62], [5.935, 5.935, 9.005], [3.957, 5.935, 10.391]]}, "structure_after_relaxing": {"cell_A": [[7.914, 0.0, 0.0], [0.0, 7.914, 0.0], [0.0, 0.0, 11.071]], "symbols": ["Si", "Ge", "Ge", "Ge", "Ge", "Ge", "Si", "Ge", "Si", "Ge", "Si", "Ge", "Ge", "Ge", "Ge", "Ge", "Si", "Si", "Si", "Ge", "Ge", "Ge", "Ge", "Si", "Si", "Ge", "Ge", "Si", "Ge", "Si", "Ge", "Si"], "positions_A": [[-0.025, 0.001, 0.719], [1.99, -0.031, 2.048], [1.982, 1.982, 3.437], [-0.036, 1.978, 4.811], [0.004, 0.003, 6.235], [1.992, 0.027, 7.647], [2.01, 1.976, 9.04], [0.024, 1.979, 10.406], [0.003, 3.957, 0.704], [1.99, 3.989, 2.048], [2.008, 5.932, 3.458], [0.024, 5.934, 4.817], [-0.027, 3.953, 6.252], [1.992, 3.93, 7.645], [2.005, 5.938, 9.048], [-0.014, 5.936, 10.431], [3.982, 0.004, 0.67], [5.925, 0.025, 2.042], [5.931, 1.953, 3.408], [3.992, 1.978, 4.809], [3.952, -0.025, 6.197], [5.922, -0.008, 7.623], [5.904, 2.007, 9.011], [3.936, 1.98, 10.405], [3.953, 3.954, 0.656], [5.924, 3.93, 2.041], [5.906, 5.962, 3.43], [3.936, 5.934, 4.814], [3.984, 3.981, 6.214], [5.922, 3.965, 7.621], [5.907, 5.907, 9.018], [3.968, 5.935, 10.428]]}}, "second_layer": {"material": "Ge", "cell": "four atoms", "unstrained_a_by_Vegards_law_A": 5.65, "mean_strain_in_plane_percent": -0.96, "strain_along_growth_axis_percent": 0.76, "mean_tensile_stress_in_plane_GPa": -1.5, "mean_bond_lengths_A": {"Ge–Ge": 2.437}, "band_gap_eV": {"HSE06": 0.8, "HSE06 with spin–orbit coupling": 0.704}, "HSE06_valleys_above_conduction_edge_eV": {"L": [0.0, 0.0, 0.0, 0.0], "Δ": [0.13, 0.13, 0.3], "Γ": [0.17], "X": [0.34, 0.34, 0.48]}, "r2SCAN_splitting_of_top_two_valence_bands_eV": 0.078, "structure_before_relaxing": {"cell_A": [[3.957, 0.0, 0.0], [0.0, 3.957, 0.0], [0.0, 0.0, 5.701]], "symbols": ["Ge", "Ge", "Ge", "Ge"], "positions_A": [[0.0, 0.0, 0.713], [1.978, 0.0, 2.138], [1.978, 1.978, 3.563], [0.0, 1.978, 4.989]]}, "structure_after_relaxing": {"cell_A": [[3.957, 0.0, 0.0], [0.0, 3.957, 0.0], [0.0, 0.0, 5.693]], "symbols": ["Ge", "Ge", "Ge", "Ge"], "positions_A": [[0.0, -0.0, 0.712], [1.978, 0.0, 2.135], [1.978, 1.978, 3.558], [-0.0, 1.978, 4.981]]}}, "superlattice_before_relaxing": {"cell_A": [[7.914, 0.0, 0.0], [0.0, 7.914, 0.0], [0.0, 0.0, 33.685]], "symbols": ["Si", "Ge", "Ge", "Ge", "Ge", "Ge", "Si", "Ge", "Si", "Ge", "Si", "Ge", "Ge", "Ge", "Ge", "Ge", "Si", "Si", "Si", "Ge", "Ge", "Ge", "Ge", "Si", "Si", "Ge", "Ge", "Si", "Ge", "Si", "Ge", "Si", "Si", "Ge", "Ge", "Ge", "Si", "Ge", "Si", "Ge", "Si", "Si", "Si", "Ge", "Si", "Ge", "Ge", "Si", "Ge", "Ge", "Ge", "Ge", "Ge", "Ge", "Ge", "Ge", "Ge", "Ge", "Ge", "Ge", "Ge", "Ge", "Ge", "Ge", "Ge", "Ge", "Ge", "Ge", "Ge", "Ge", "Ge", "Ge", "Ge", "Ge", "Ge", "Ge", "Ge", "Ge", "Ge", "Ge", "Ge", "Ge", "Ge", "Ge", "Ge", "Ge", "Ge", "Ge", "Ge", "Ge", "Ge", "Ge", "Ge", "Ge", "Ge", "Ge"], "positions_A": [[7.889, 0.001, 0.719], [1.99, 7.883, 2.048], [1.982, 1.982, 3.437], [7.878, 1.978, 4.811], [0.004, 0.003, 6.235], [1.992, 0.027, 7.647], [2.01, 1.976, 9.04], [0.024, 1.979, 10.406], [0.003, 3.957, 0.704], [1.99, 3.989, 2.048], [2.008, 5.932, 3.458], [0.024, 5.934, 4.817], [7.887, 3.953, 6.252], [1.992, 3.93, 7.645], [2.005, 5.938, 9.048], [7.9, 5.936, 10.431], [3.982, 0.004, 0.67], [5.925, 0.025, 2.042], [5.931, 1.953, 3.408], [3.992, 1.978, 4.809], [3.952, 7.889, 6.197], [5.922, 7.906, 7.623], [5.904, 2.007, 9.011], [3.936, 1.98, 10.405], [3.953, 3.954, 0.656], [5.924, 3.93, 2.041], [5.906, 5.962, 3.43], [3.936, 5.934, 4.814], [3.984, 3.981, 6.214], [5.922, 3.965, 7.621], [5.907, 5.907, 9.018], [3.968, 5.935, 10.428], [7.889, 0.001, 11.79], [1.99, 7.883, 13.119], [1.982, 1.982, 14.507], [7.878, 1.978, 15.882], [0.003, 3.957, 11.775], [1.99, 3.989, 13.119], [2.008, 5.932, 14.528], [0.024, 5.934, 15.887], [3.982, 0.004, 11.741], [5.925, 0.025, 13.112], [5.931, 1.953, 14.478], [3.992, 1.978, 15.879], [3.953, 3.954, 11.726], [5.924, 3.93, 13.112], [5.906, 5.962, 14.501], [3.936, 5.934, 15.885], [0.0, 0.0, 17.318], [1.978, 0.0, 18.741], [1.978, 1.978, 20.164], [0.0, 1.978, 21.587], [0.0, 0.0, 23.01], [1.978, 0.0, 24.434], [1.978, 1.978, 25.857], [0.0, 1.978, 27.28], [0.0, 0.0, 28.703], [1.978, 0.0, 30.127], [1.978, 1.978, 31.55], [0.0, 1.978, 32.973], [0.0, 3.957, 17.318], [1.978, 3.957, 18.741], [1.978, 5.935, 20.164], [0.0, 5.935, 21.587], [0.0, 3.957, 23.01], [1.978, 3.957, 24.434], [1.978, 5.935, 25.857], [0.0, 5.935, 27.28], [0.0, 3.957, 28.703], [1.978, 3.957, 30.127], [1.978, 5.935, 31.55], [0.0, 5.935, 32.973], [3.957, 0.0, 17.318], [5.935, 0.0, 18.741], [5.935, 1.978, 20.164], [3.957, 1.978, 21.587], [3.957, 0.0, 23.01], [5.935, 0.0, 24.434], [5.935, 1.978, 25.857], [3.957, 1.978, 27.28], [3.957, 0.0, 28.703], [5.935, 0.0, 30.127], [5.935, 1.978, 31.55], [3.957, 1.978, 32.973], [3.957, 3.957, 17.318], [5.935, 3.957, 18.741], [5.935, 5.935, 20.164], [3.957, 5.935, 21.587], [3.957, 3.957, 23.01], [5.935, 3.957, 24.434], [5.935, 5.935, 25.857], [3.957, 5.935, 27.28], [3.957, 3.957, 28.703], [5.935, 3.957, 30.127], [5.935, 5.935, 31.55], [3.957, 5.935, 32.973]]}, "superlattice_after_relaxing": {"cell_A": [[7.914, 0.0, 0.0], [0.0, 7.914, 0.0], [0.0, 0.0, 33.685]], "symbols": ["Si", "Ge", "Ge", "Ge", "Ge", "Ge", "Si", "Ge", "Si", "Ge", "Si", "Ge", "Ge", "Ge", "Ge", "Ge", "Si", "Si", "Si", "Ge", "Ge", "Ge", "Ge", "Si", "Si", "Ge", "Ge", "Si", "Ge", "Si", "Ge", "Si", "Si", "Ge", "Ge", "Ge", "Si", "Ge", "Si", "Ge", "Si", "Si", "Si", "Ge", "Si", "Ge", "Ge", "Si", "Ge", "Ge", "Ge", "Ge", "Ge", "Ge", "Ge", "Ge", "Ge", "Ge", "Ge", "Ge", "Ge", "Ge", "Ge", "Ge", "Ge", "Ge", "Ge", "Ge", "Ge", "Ge", "Ge", "Ge", "Ge", "Ge", "Ge", "Ge", "Ge", "Ge", "Ge", "Ge", "Ge", "Ge", "Ge", "Ge", "Ge", "Ge", "Ge", "Ge", "Ge", "Ge", "Ge", "Ge", "Ge", "Ge", "Ge", "Ge"], "positions_A": [[7.891, -0.006, 0.696], [1.983, 7.882, 2.04], [1.979, 1.985, 3.424], [7.879, 1.979, 4.805], [0.005, 0.004, 6.232], [1.993, 0.028, 7.646], [2.01, 1.976, 9.041], [0.024, 1.98, 10.408], [0.0, 3.965, 0.67], [1.983, 3.99, 2.028], [2.005, 5.93, 3.447], [0.026, 5.934, 4.815], [7.887, 3.953, 6.249], [1.993, 3.93, 7.644], [2.004, 5.939, 9.049], [7.899, 5.935, 10.434], [3.982, -0.0, 0.687], [5.934, 0.019, 2.032], [5.936, 1.954, 3.393], [3.992, 1.979, 4.796], [3.951, 7.89, 6.19], [5.921, 7.905, 7.62], [5.904, 2.006, 9.01], [3.936, 1.98, 10.405], [3.959, 3.959, 0.66], [5.934, 3.937, 2.029], [5.91, 5.962, 3.427], [3.935, 5.933, 4.805], [3.984, 3.98, 6.209], [5.922, 3.964, 7.62], [5.906, 5.906, 9.018], [3.969, 5.934, 10.429], [7.888, 0.002, 11.792], [1.992, 7.883, 13.117], [1.985, 1.976, 14.511], [7.881, 1.972, 15.885], [0.004, 3.956, 11.781], [1.992, 3.989, 13.127], [2.013, 5.938, 14.532], [0.021, 5.94, 15.881], [3.984, 0.005, 11.741], [5.923, 0.026, 13.116], [5.928, 1.952, 14.489], [3.988, 1.972, 15.896], [3.953, 3.953, 11.73], [5.923, 3.928, 13.117], [5.901, 5.962, 14.502], [3.938, 5.94, 15.894], [-0.002, -0.003, 17.315], [1.981, 0.001, 18.73], [1.981, 1.98, 20.153], [-0.002, 1.979, 21.576], [0.0, 0.001, 23.006], [1.978, 0.001, 24.434], [1.978, 1.979, 25.86], [0.001, 1.979, 27.286], [0.0, 0.001, 28.711], [1.978, -0.0, 30.138], [1.975, 1.973, 31.568], [0.002, 1.974, 33.006], [-0.007, 3.958, 17.305], [1.982, 3.955, 18.719], [1.978, 5.933, 20.152], [0.001, 5.934, 21.583], [-0.0, 3.955, 23.007], [1.978, 3.956, 24.434], [1.978, 5.935, 25.86], [0.0, 5.935, 27.287], [0.001, 3.957, 28.714], [1.978, 3.958, 30.147], [1.977, 5.942, 31.573], [-0.009, 5.941, 32.994], [3.957, -0.027, 17.3], [5.931, -0.011, 18.732], [5.932, 1.978, 20.148], [3.957, 1.979, 21.581], [3.956, 0.0, 23.008], [5.935, -0.0, 24.433], [5.935, 1.979, 25.86], [3.956, 1.979, 27.286], [3.957, 0.001, 28.713], [5.936, 0.003, 30.137], [5.939, 1.978, 31.569], [3.956, 1.974, 32.995], [3.963, 3.982, 17.289], [5.931, 3.967, 18.73], [5.935, 5.935, 20.165], [3.954, 5.934, 21.584], [3.956, 3.956, 23.009], [5.935, 3.957, 24.434], [5.935, 5.935, 25.86], [3.956, 5.935, 27.287], [3.955, 3.956, 28.716], [5.936, 3.955, 30.138], [5.938, 5.936, 31.556], [3.967, 5.941, 32.992]]}, "run_times": ["r²SCAN+rVV10 relaxation of a strained layer in VASP, 2 runs (4 to 32 atoms): 183 to 1,103 s each on 16 vCPUs (AMD EPYC, Intel Xeon).", "r²SCAN and HSE06 levels of a strained layer in VASP, 2 runs (4 to 32 atoms): 183 to 2,296 s each on 16 vCPUs (AMD EPYC, Intel Xeon).", "r²SCAN levels of a strained layer, without and with spin–orbit coupling, in VASP, 2 runs (4 to 32 atoms): 90 to 654 s each on 16 vCPUs (AMD EPYC, Intel Xeon).", "r²SCAN relaxation of the superlattice in VASP (96 atoms): 1,104 s on 60 vCPUs (AMD EPYC)."]}